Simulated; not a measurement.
{"formula": "Nd4InSbS9", "space_group": "P4_32_12", "property": "relaxed structure and ground state", "method": {"name": "revPBE", "program": "our DFT code", "in_general": "The crystal is relaxed with density functional theory in our DFT code, a plane-wave PAW code, using revPBE, a GGA functional, with spin. DFT starts from a learned potential's guess (PET-MAD or PET-OMat) where that lies near the starting structure, and from the starting structure too where the guess goes far. A few collinear magnetic orders are tried wherever a moment survives, and the relaxation keeps the starting symmetry unless such an order lowers it. All this is at 0 K, for perfectly ordered crystals, without zero-point energy, spin–orbit coupling, a Hubbard U or long-range dispersion forces.", "caveats": ["Holding 4f in the core can leave false steps in formation energy against La and Lu, which keep it in the valence. We haven't measured them in revPBE. A frozen 4f shell overstates the lanthanides' contraction. In our r²SCAN tests against measured cells, insulators' volumes were typically 2% too large with Pr or Nd and 1 to 2% too small with Dy to Tm, against 0.5% too large with Y, La or Lu.", "Our PAW files hold the 4f electrons of Nd in the core, as those of a trivalent ion, so its 4f moments and levels are left out unless a method treats that shell by name."]}, "notes": ["Nd is calculated as trivalent, with its 4f electrons held in the core, so their moment and levels are left out. Its PAW file is pslibrary's, regenerated by Quantum ESPRESSO 7.5's atomic code with an added f projector that was set by agreement with VASP.", "Holding 4f in the core can leave false steps in formation energy against La and Lu, which keep it in the valence. We haven't measured them in revPBE. A frozen 4f shell overstates the lanthanides' contraction. In our r²SCAN tests against measured cells, insulators' volumes were typically 2% too large with Pr or Nd and 1 to 2% too small with Dy to Tm, against 0.5% too large with Y, La or Lu."], "values": {"volume_Å3_per_atom": 25.34, "density_g_per_cm3": 4.81, "formation_energy_eV_per_atom": -1.465, "band_gap_eV": 2.28, "least_direct_gap_eV": 2.28, "magnetic_order_without_4f_moments": "none"}, "structure": {"cell": {"a": 10.364, "c": 28.311}, "sites": [["Nd", "8b", -0.0039, 0.2354, 0.3012], ["Nd", "8b", 0.0081, 0.344, 0.4484], ["Nd", "8b", 0.0554, 0.7238, 0.5948], ["Nd", "8b", 0.0576, 0.272, 0.5907], ["In", "8b", 0.0096, 0.7926, 0.4542], ["Sb", "8b", 0.0133, 0.1344, 0.8064], ["S", "4a", 0.1979, 0.1979, 0], ["S", "4a", 0.8228, 0.8228, 0], ["S", "8b", -0.008, 0.4982, 0.7833], ["S", "8b", 0.0069, 0.5981, 0.4021], ["S", "8b", 0.0023, 0.9814, 0.398], ["S", "8b", 0.0165, 0.1673, 0.7113], ["S", "8b", 0.0236, 0.8096, 0.7002], ["S", "8b", 0.1755, 0.7026, 0.8744], ["S", "8b", 0.1846, 0.2968, 0.3727], ["S", "8b", 0.2009, 0.8048, 0.9905]], "relaxed_in": "revPBE", "starting_structure": "a measured one from the Crystallography Open Database", "before_relaxation": {"space_group": "P4_32_12", "cell": {"a": 10.072, "c": 27.829}, "sites": [["Nd", "8b", 0.0016, 0.233, 0.3007], ["Nd", "8b", 0.0103, 0.3494, 0.4472], ["Nd", "8b", 0.0562, 0.7277, 0.5924], ["Nd", "8b", 0.0597, 0.2756, 0.5883], ["In", "8b", 0.013, 0.7957, 0.4531], ["Sb", "8b", 0.0092, 0.1414, 0.8054], ["S", "4a", 0.193, 0.193, 0], ["S", "4a", 0.8165, 0.8165, 0], ["S", "8b", 0.001, 0.4967, 0.7814], ["S", "8b", 0.0036, 0.6021, 0.401], ["S", "8b", 0.0047, 0.9904, 0.3989], ["S", "8b", 0.0099, 0.1771, 0.7112], ["S", "8b", 0.02, 0.812, 0.7003], ["S", "8b", 0.1766, 0.7015, 0.8736], ["S", "8b", 0.1899, 0.2981, 0.372], ["S", "8b", 0.1975, 0.7934, 0.9943]]}}, "measured": ["The calculation began from the structure of COD 4117408 (Zhao et al., Journal of the American Chemical Society, 2012, doi:10.1021/ja2109008)."], "notes_on_the_results": {"notes": ["Relaxed Nd₄InSbS₉: space group P4_32_12, 120 atoms in the primitive cell, 25.34 Å³ per atom, 4.81 g/cm³", "Neighbours: Nd1 has 9 S (6 at 2.81 to 2.92 and 3 at 3.48 to 3.80 Å). Nd2 has 8 S (6 at 2.85 to 2.94 and 2 at 3.78 to 3.83 Å) [1 more S at 4.02 Å]. Nd3 has 8 S (7 at 2.85 to 3.13 and 1 at 3.84 Å). Nd4 has 7 S (6 at 2.83 to 3.02 and 1 at 3.61 Å) [1 more S at 3.98 Å]. In has 4 S at 2.48 to 2.52 Å [InS₄ tetrahedron, angles 105 to 114°]. Sb has 4 S at 2.47 to 2.86 Å [SbS₄, all to one side, with angles of 80 to 162°]. S1 has 2 In at 2.51 Å (109° apart) and 4 Nd (2 at 3.48 and 2 at 3.84 Å). S2 has 4 Nd (2 at 2.86 and 2 at 3.02 Å). S3 and S9 have 4 Nd at 2.81 to 3.02 Å. S4 has 1 In at 2.50 Å and 3 Nd (1 at 2.91, 1 at 2.92 and 1 at 2.94 Å). S5 has 1 In at 2.52 Å, 1 Sb at 2.86 Å and 2 Nd at 2.92 and 2.99 Å. S6 has 2 Sb at 2.49 and 2.71 Å and 3 Nd (1 at 2.90, 1 at 3.61 and 1 at 3.83 Å). S7 has 1 Sb at 2.47 Å and 3 Nd (1 at 2.90, 1 at 2.92 and 1 at 3.13 Å). S8 has 4 Nd (1 at 2.81, 2 at 2.85 and 1 at 2.87 Å). S10 has 1 In at 2.48 Å and 3 Nd (1 at 2.91, 1 at 2.92 and 1 at 3.69 Å). The shortest Nd–Sb distance is 3.84 Å and Sb–Sb 3.86 Å.", "Formation energy: −1.465 eV per atom, from double hcp Nd (space group P6_3/mmc), tetragonal In (space group I4/mmm), rhombohedral Sb (space group R-3m) and orthorhombic S₈ (space group Fddd).", "Magnetism: no moments survive from a start with parallel spins. Nd's 4f moment is left out, since its 4f electrons are held in the core.", "Band gap (revPBE): 2.28 eV, direct, at Γ."]}, "run_times": {"this_calculation": ["The learned potential PET-OMat, first guess at the structure, which DFT may not use (120 atoms): 18 s on 4 vCPUs (Intel Xeon).", "Our DFT code, revPBE single point, 2 runs (120 atoms): 3.1 min (16 k-points) and 20 min (9 k-points, spin-polarised) on 16 vCPUs.", "Our DFT code, revPBE relaxation (120 atoms, 9 k-points, 8 steps): 13 min on 16 vCPUs (AMD EPYC).", "Our DFT code, revPBE single point with band energies, 3 runs (120 atoms, 9 k-points): from 12 min (bands at 6 k-points) to 26 min (bands at 12 k-points) on 16 vCPUs (Intel Xeon), summing to 61 min.", "Together these used 26 vCPU-hours."]}}